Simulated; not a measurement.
{"formula": "FeS2", "space_group": "Pa-3", "property": "relaxed structure and ground state", "method": {"name": "rev-vdW-DF2", "program": "VASP 6.6.1", "in_general": "The crystal is relaxed with density functional theory in VASP, a plane-wave PAW code, using rev-vdW-DF2, a nonlocal van der Waals functional, with spin. DFT starts from a learned potential's guess (PET-MAD or PET-OMat) where that lies near the starting structure, and from the starting structure too where the guess goes far. A few collinear magnetic orders are tried wherever a moment survives, and the relaxation keeps the starting symmetry unless such an order lowers it. All this is at 0 K, for perfectly ordered crystals, without zero-point energy, spin–orbit coupling or a Hubbard U. VASP gives the energies, forces and stresses, and our own optimiser moves the atoms and the cell, with the stress corrected for the finite cutoff."}, "structure": {"cell": {"a": 5.387}, "sites": [["Fe", "4a", 0, 0, 0], ["S", "8c", 0.382, 0.382, 0.382]], "relaxed_in": "rev-vdW-DF2", "starting_structure": "a measured one from the Crystallography Open Database", "before_relaxation": {"space_group": "Pa-3", "cell": {"a": 5.418}, "sites": [["Fe", "4a", 0, 0, 0], ["S", "8c", 0.3848, 0.3848, 0.3848]]}}, "values": {"volume_Å3_per_atom": 13.03, "density_g_per_cm3": 5.1, "formation_energy_eV_per_atom": -0.664, "band_gap_eV": 0.34, "least_direct_gap_eV": 0.42, "magnetic_order": "none"}, "measured": ["Measured at 295 K: a = 5.418 Å (Zuñiga-Puelles et al., Dalton Transactions, 2019; COD 7700358). The relaxed volume is 1.7% smaller. In the measured cell, the relaxed fractional coordinates put every atom within 0.03 Å of its measured place."], "notes_on_the_results": {"notes": ["Relaxed FeS₂: space group Pa-3, 12 atoms in the primitive cell, 13.03 Å³ per atom, 5.10 g/cm³", "Neighbours: Fe has 6 S at 2.25 Å [FeS₆ octahedron, angles 85 to 95°]. S has 1 S at 2.20 Å and 3 Fe at 2.25 Å. The shortest Fe–Fe distance is 3.81 Å.", "Formation energy: −0.664 eV per atom, from ferromagnetic bcc Fe (space group Im-3m) and orthorhombic S₈ (space group Fddd).", "Magnetism: no moments. No lower state came from starting with parallel or opposed spins.", "Band gap (rev-vdW-DF2): 0.34 eV, indirect, from a point near k = (0.43, 0, 0) to Γ. The least direct gap is 0.42 eV, at Γ. Here k is in the reciprocal axes of the conventional cell."]}, "run_times": {"this_calculation": ["VASP, rev-vdW-DF2 single point, 7 runs (12 atoms): from 21 s (54 k-points, light settings) to 2.9 min (128 k-points, spin-polarised, light settings) on 16 vCPUs (AMD EPYC), summing to 9.1 min.", "VASP, rev-vdW-DF2 single point, 3 runs (24 atoms, spin-polarised, light settings): from 4.2 min to 6.5 min (both of those: 64 k-points) on 32 vCPUs (Intel Xeon), summing to 16 min.", "The learned potential PET-OMat, finite-difference Hessian to precondition DFT's relaxation (12 atoms): 13 s on 4 vCPUs (AMD EPYC).", "VASP, rev-vdW-DF2 relaxation (12 atoms, 54 k-points, 3 steps): 71 s on 16 vCPUs (AMD EPYC).", "VASP, rev-vdW-DF2 single point with band energies (12 atoms, 128 k-points, bands at 71 k-points): 3.2 min on 16 vCPUs (Intel Xeon).", "Together these used 12 vCPU-hours."]}}